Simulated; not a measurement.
{"material": "amorphous B₇₀Ca₃₀ oxide", "nominal_atomic_percent": {"B": 29.79, "Ca": 12.77, "O": 57.45}, "how_its_cells_were_made": "The learned potential PET-MAD-S 1.6 cooled 6 melts of about 101 atoms (starting temperature 2500 to 2900 K) at 69 to 80 K/ps, with its pressure corrected to DFT's, to 45% of their starting temperature, and then to 300 K in a few ps. VASP, in r²SCAN+rVV10 without spin, then relaxed each glass's atoms and volume at 0 K. Springs kept the hot anions from pairing. So fast a quench leaves more disorder than a real glass has, and the composition may really crystallise or unmix.", "caution": "Some of these results are doubtful; see the notes after them.", "cell": "Number 6 of 6. One cell's values scatter about the glass's.", "atoms_in_the_cell": {"B": 30, "Ca": 13, "O": 58}, "structure": {"method": "A learned potential's quench, last relaxed in r²SCAN+rVV10 by our DFT code.", "cubic_cell_side_angstrom": 10.488, "positions_angstrom": {"B": [[6.81, 2.19, 9.74], [0.03, 7.67, 5.97], [0.7, 10.42, 2.54], [4.53, 0.2, 1.25], [9.44, 8.87, 1.44], [7.43, 4.66, 8.52], [0.15, 1.82, 6.59], [5.17, 6.01, 10.18], [0.36, 2.47, 2.28], [0.94, 9.28, 8.77], [7.31, 9.89, 5.75], [2.04, 3.56, 6.96], [5.11, 9.59, 9.42], [7.06, 0.29, 8.15], [10.14, 3.31, 8.42], [3.91, 4.78, 2.09], [5.21, 4.19, 4.0], [1.47, 6.95, 4.07], [4.28, 2.37, 2.48], [5.0, 9.99, 4.91], [6.84, 7.87, 3.34], [2.54, 0.58, 8.14], [5.68, 8.06, 6.27], [9.03, 3.1, 3.96], [10.37, 4.05, 0.38], [4.64, 1.88, 8.4], [2.94, 8.32, 9.36], [8.0, 3.42, 0.4], [9.69, 10.11, 5.54], [3.01, 0.37, 3.08]], "Ca": [[9.72, 0.66, 9.97], [4.67, 4.8, 7.14], [7.5, 5.99, 6.09], [7.27, 0.57, 2.52], [9.74, 6.65, 8.97], [2.41, 9.13, 5.5], [9.0, 5.77, 2.62], [0.31, 4.9, 5.55], [3.3, 2.07, 5.32], [6.88, 2.51, 5.78], [2.58, 4.09, 10.32], [4.17, 7.75, 1.92], [1.19, 7.0, 1.4]], "O": [[1.46, 0.1, 8.93], [7.58, 1.23, 9.02], [5.09, 1.33, 1.78], [10.12, 4.47, 7.78], [10.2, 0.86, 5.72], [7.72, 5.92, 8.73], [2.46, 7.64, 3.51], [7.57, 0.31, 6.89], [5.73, 6.71, 0.57], [2.72, 7.97, 0.12], [0.21, 9.22, 2.12], [4.69, 5.17, 3.16], [2.26, 3.44, 8.25], [3.46, 10.13, 1.9], [3.02, 1.79, 2.93], [10.36, 2.99, 3.45], [0.28, 1.11, 1.95], [0.4, 5.29, 0.04], [8.11, 2.16, 3.81], [1.26, 7.13, 5.51], [8.94, 4.11, 1.07], [0.8, 3.33, 1.32], [4.14, 8.8, 8.87], [8.51, 9.87, 4.92], [9.36, 7.54, 1.23], [0.56, 6.14, 3.49], [5.42, 6.85, 6.7], [4.84, 2.23, 7.12], [5.84, 4.47, 5.13], [4.52, 5.27, 9.38], [6.11, 8.79, 2.88], [7.46, 3.69, 9.63], [4.69, 8.87, 5.66], [1.88, 8.3, 8.39], [3.92, 0.04, 4.27], [6.96, 8.56, 6.16], [0.06, 9.07, 5.89], [1.68, 10.42, 3.5], [7.49, 6.9, 3.81], [9.61, 6.88, 6.47], [5.17, 10.0, 0.25], [8.63, 9.89, 1.13], [10.17, 9.02, 9.08], [2.69, 4.33, 6.05], [6.08, 9.9, 8.5], [3.11, 5.66, 1.47], [7.0, 4.11, 7.38], [2.53, 0.46, 6.82], [10.01, 2.04, 7.77], [5.47, 2.25, 9.47], [3.56, 1.14, 8.89], [10.14, 3.07, 9.79], [5.0, 2.84, 3.7], [7.41, 2.22, 0.68], [4.0, 3.49, 1.61], [6.22, 0.09, 4.95], [8.81, 4.29, 4.64], [1.12, 2.7, 6.17]]}}, "density": {"method": "The volume that VASP's r²SCAN+rVV10 gave after the learned potential's quench.", "known_error": "It was 4% from the measured density (root mean square) in 45 oxide glasses and dense films.", "g_per_cm3": 2.55}, "thermal_conductivity": {"method": "Calculated by the harmonic theory of Allen and Feldman, in r²SCAN+rVV10 without spin, by our plane-wave PAW DFT code. That relaxed the cell's atoms again at its volume, to 0.003 eV/Å, and found its force constants by perturbation theory, at 500 eV and Γ. They were interpolated to 4×4×4 wavevectors, with the long-ranged forces of the Born charges. A mode's diffusivity sums its couplings to the others by the heat flux, and we gave that sum's delta function a Gaussian's standard deviation of 1.6 meV, which is four spacings of the lower half of the modes. The modes have Bose–Einstein statistics, and the structure is frozen at every temperature. Anharmonicity, the long free paths of sound waves, any electrons' heat and a film's interfaces are left out.", "known_error": "It usually reads low, and it failed its check on films. For about 55 bulk oxide glasses at room temperature, it gave a median 0.8 of the measured value, and 0.65 to 1.1 for eight in ten. About a quarter of those were measured as diffusivities, which we multiplied by our own heat capacities. For 19 oxide and nitride films the median was 0.8 too, but that range was 0.5 to 1.6, and it predicted the changes between one laboratory's films no better than assuming none. In–Zn and In–Ga–Zn oxides read 0.45 to 0.75, and no oxide of Hf or Zr could be checked. Other temperatures are nearly unchecked, and the cold values can be much lower still, as Si₃N₄'s was at 100 K.", "at_300_k_w_per_m_k": 0.711, "along_x_y_and_z_at_300_k_w_per_m_k": [0.734, 0.732, 0.666], "by_temperature_w_per_m_k": {"100 K": 0.414, "150 K": 0.542, "200 K": 0.619, "250 K": 0.672, "300 K": 0.711, "400 K": 0.768, "500 K": 0.807, "600 K": 0.835}}, "dielectric_response": {"method": "Perturbation theory in r²SCAN+rVV10 by our DFT code, on a shifted 2×2×2 mesh, with the ions' part from the harmonic modes at Γ. One soft mode can dominate that part in a cell.", "known_error": "These weren't themselves checked against measurements. In 356 oxide cells both constants were a median 2% above those of a method in VASP, whose static constant erred by about 25% against measured oxides. That one was 1.6 to 1.8 times too high for five of nine films with much La or Zr, and only 0.4 to 0.6 of the four highest measured constants, those of Nb₂O₅, SrTa₂O₆, LaLuO₃ and a bismuth borate.", "electronic_dielectric_constant": 2.62, "static_dielectric_constant": 7.19, "mean_born_charges_e": {"B": 2.18, "Ca": 2.4, "O": -1.67}}, "notes_on_the_results": {"caution": ["In this cell, as last relaxed in r²SCAN+rVV10 by our DFT code, boron has only two neighbours within 2 Å at 2 of 30 sites. The learned potential's fast quench often leaves such atoms, which a real glass needn't have. In r²SCAN+rVV10, cells with them typically have a harmonic mode at 1,800 to 2,100 cm⁻¹, which cells without them lack."]}, "run_times": ["r²SCAN+rVV10 relaxation, perturbation theory with a field and Allen–Feldman sums in our DFT code (101 atoms): 326 s on 16 vCPUs (AMD EPYC)."]}